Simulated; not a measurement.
{"formula": "MoO3", "space_group": "Pnma", "property": "core-level binding energy in X-ray photoemission", "of": {"line": "O 1s"}, "method": {"name": "HSE06 without the valence electrons' spin–orbit coupling, with a core electron taken out of one atom in a supercell of 128 atoms, and the valence electrons relaxed (ΔSCF)", "program": "dft", "known_error": "In our tests without moments, this calculation in HSE06 missed 25 measured lines of B to Ti by 0.45 eV on average, mostly on the low side."}, "notes": ["The hole leaves the supercell charged. The DFT code adds 0.33 eV for its periodic images, with the electrons' permittivity of 4.1 to 5.8 that it gives in r²SCAN.", "Counted from the valence band's top, an energy tells as much of that top as of the atom's charge, and a spectrum that is counted from the Fermi level would lie higher.", "The sites of O are numbered as the structure lists them, and a value without a site is the mean over its atoms.", "The energies are the calculation's own, with no measured line to set their scale. In the supercell, the DFT code's search for a lower state of the electrons was off. Satellites, vibrations and surfaces are left out.", "The remaining notes are on the crystal's structure and ground state.", "A real form can lie above another if it is made at high pressure or temperature. DFT can also misrank two forms, as r²SCAN puts rutile above anatase, and hcp Co above bcc.", "The gap in r²SCAN+rVV10 is typically 20 to 30% too narrow, by our tests."], "caution": "The crystal's structure or ground state is in some doubt; see the notes after the results.", "values": {"binding_energy_from_the_valence_band_top_eV": 526.96, "binding_energy_from_the_valence_band_top_by_site_eV": {"O1": 526.77, "O2": 527.08, "O3": 527.02}, "counted_from": "the valence band's top"}, "structure": {"cell": {"a": 13.767, "b": 3.677, "c": 3.906}, "sites": [["Mo", "4c", 0.105, 0.25, 0.0779], ["O", "4c", 0.0889, 0.25, 0.5206], ["O", "4c", 0.2256, 0.25, 0.0345], ["O", "4c", 0.4338, 0.25, 0.4999]], "relaxed_in": "r²SCAN+rVV10", "starting_structure": "a measured one from the Crystallography Open Database"}, "ground_state": {"method": "r²SCAN+rVV10", "program": "dft", "energy_above_hull_meV_per_atom": 24, "magnetic_order": "none"}, "notes_on_the_results": {"notes": ["The same calculation in plain r²SCAN gives a mean of 528.27 eV. Part of that difference is the core's own, and alike in all of the element's crystals.", "The remaining notes are on the crystal's structure and ground state.", "The crystal lies 24 meV per atom above another structure of this formula, in space group P2_1/c."]}, "run_times": {"this_property": ["HSE06 single point (16 atoms, 32 k-points): 17 s on 16 vCPUs (AMD EPYC).", "r²SCAN DFPT permittivity and Born charges with their ground state (16 atoms, 112 k-points, further k-points of its own for the field's response): 12 s on 16 vCPUs (AMD EPYC).", "pydefect, image-charge correction: 2 s on 4 vCPUs (AMD EPYC).", "HSE06 ΔSCF core-level binding energy from a ground state and a spin-polarised core-hole run, 3 runs (128 atoms, 4 k-points): 49 to 81 min each on 32 vCPUs (Intel Xeon), summing to 3.0 h.", "r²SCAN+rVV10 single point (16 atoms, 32 k-points): 6 s on 4 vCPUs (AMD EPYC).", "r²SCAN single point (16 atoms, 32 k-points): 4 s on 4 vCPUs (AMD EPYC).", "r²SCAN ΔSCF core-level binding energy from a ground state and a spin-polarised core-hole run, 3 runs (128 atoms, 4 k-points): 86 s to 2.0 min each on 16 vCPUs (AMD EPYC), summing to 5.5 min.", "Together these used 99 vCPU-hours."]}}